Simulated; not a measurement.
{"formula": "Y8AsTe4Se3", "space_group": "R-3m", "property": "electric field gradients and quadrupole couplings", "method": {"name": "r²SCAN+rVV10", "program": "dft", "known_error": "In our tests on 74 crystals, 83 quadrupole couplings of various elements lay typically 10% from the measured ones, and within 25% four times in five, though small ones can be far off."}, "notes": ["The gradients are for atoms at rest. Vzz is the tensor's principal value of largest size. A coupling is the size of eQVzz/h, for the isotope's tabulated quadrupole moment Q (Stone, IAEA, INDC(NDS)-0833, 2021). A site's number counts its element's sites in the structure's order.", "Spin–orbit coupling is left out, which can move the gradients at and beside Te. In our tests it moved some heavy elements' by next to nothing, and Bi's in Bi₂Se₃ by over half."], "caution": "Some of these results are doubtful; see the notes after them.", "structure": {"cell": {"a": 8.359, "c": 20.937}, "sites": [["Y", "6c", 0, 0, 0.2614], ["Y", "18h", 0.1642, 0.8358, 0.0717], ["As", "3a", 0, 0, 0], ["Te", "3b", 0, 0, 0.5], ["Te", "9d", 0.5, 0, 0.5], ["Se", "9e", 0.5, 0, 0]], "relaxed_in": "r²SCAN+rVV10", "starting_structure": "a calculated one from the Alexandria database"}, "values": {"sites": {"Y1": {"Vzz_1e21_V_per_m2": 0.09, "asymmetry": 0.0}, "Y2": {"Vzz_1e21_V_per_m2": -2.42, "asymmetry": 0.05}, "As": {"Vzz_1e21_V_per_m2": -0.22, "asymmetry": 0.0, "Vzz_axis": "along c", "isotope": "75As", "quadrupole_coupling_size_MHz": 1.68, "highest_NQR_line_MHz": 0.838}, "Te1": {"Vzz_1e21_V_per_m2": 4.66, "asymmetry": 0.0}, "Te2": {"Vzz_1e21_V_per_m2": 4.26, "asymmetry": 0.1}, "Se": {"Vzz_1e21_V_per_m2": 0.93, "asymmetry": 0.78}}}, "ground_state": {"method": "r²SCAN+rVV10", "program": "dft", "energy_above_hull_meV_per_atom": 27, "magnetic_order": "none"}, "notes_on_the_results": {"notes": ["At As, a coarser mesh of k-points changes the gradient by 15%.", "By Löwdin's projections, As's p orbital along the axis of Vzz holds 1.35 electrons, and the two across it 1.33 each on average. These counts move charge from anions to cations, so they compare only between sites with like neighbours, and to about 0.03 electron. In our tests an imbalance of under 0.2 electron followed the gradient poorly.", "At Y1, Y2, Te1, Te2 and Se, a coarser mesh of k-points may change the gradient by up to a quarter, or by 0.04 × 10²¹ V/m² where it is small."]}, "run_times": {"this_property": ["r²SCAN+rVV10 single point with electric field gradients, 2 runs (16 atoms): 9 s (6×6×6 k-mesh) and 69 s (448 k-points) on 16 vCPUs.", "r²SCAN+rVV10 single point (16 atoms, 8×8×8 k-mesh): 52 s on 16 vCPUs (Intel Xeon).", "Together these used 35 vCPU-minutes."]}}